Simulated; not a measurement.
{"formula": "Ca5Hg3", "space_group": "I4/mcm", "property": "orbital make-up of the electronic states", "method": {"name": "r²SCAN, with Löwdin's projections of the states", "program": "our DFT code", "known_error": "In our tests on 61 crystals, our DFT code and VASP agreed within 0.05 eV on a centre and 1 point on a share nine times in ten, but another choice of orbitals often changes a share by 10 to 60% of itself, and typically moves a centre by 0.1 eV, or by 0.3 for an early metal's d and 0.7 for a metal's p."}, "notes": ["Our DFT code projects the states on free atoms' orbitals, made orthogonal by Löwdin's method, and our own script averages over energy, so counts and shares are approximate.", "A shell's centre is the mean energy of the middle 80% of its filled states, over all its element's atoms, and its marks are the means around their 10% and 90% points. Its count includes its share of the bonds, so a formally empty shell has one too.", "Energies are from the Fermi level, and states are counted down to −17 eV. A shell may have gaps between its marks, so its centre is a mean and needn't be a level. Weight in a distant band can pull a mark far out, and the centre too.", "Densities of states are of both spins, and are converged to about 5%, except beside narrow peaks and in dips. Those at the Fermi level are averaged over about 0.1 eV, so beside a steep edge they take in its tail.", "The empty d shell of Ca is projected on for the shares, and not for the counts.", "The d shell of Ca is wide enough to take in part of the neighbours' states, so its weight at the Fermi level can be too high.", "These states are calculated without spin–orbit coupling, which would split Hg 5d."], "caution": "Some of these results are doubtful; see the notes after them.", "values": {"filled_shells": {"Hg 5d": {"electrons_per_atom": 10.0, "centre_eV": -7.67, "lower_mark_eV": -8.1, "upper_mark_eV": -7.4}}, "states_at_the_fermi_level_per_eV_per_atom": 0.8, "mean_states_per_eV_per_atom_in_ranges_from_the_fermi_level": {"−1.5 to 0 eV": 0.53, "−0.3 to 0 eV": 0.67, "0 to 0.3 eV": 0.94, "0 to 1.5 eV": 0.79}, "shares_at_the_fermi_level_percent": {"Ca 3d": 55, "Hg 5d": 1, "the rest": 45}, "states_at_the_fermi_level_per_eV_per_atom_of_its_element": {"Ca 3d": 0.7, "Hg 5d": 0.013}}, "structure": {"cell": {"a": 8.181, "c": 14.667}, "sites": [["Ca", "4c", 0, 0, 0], ["Ca", "16l", 0.1659, 0.6659, 0.1469], ["Hg", "4a", 0, 0, 0.25], ["Hg", "8h", 0.3676, 0.8676, 0]], "relaxed_in": "r²SCAN", "starting_structure": "a measured one from the Crystallography Open Database"}, "ground_state": {"method": "r²SCAN", "program": "our DFT code", "energy_above_hull_meV_per_atom": 8, "magnetic_order": "none"}, "notes_on_the_results": {"notes": ["Within 1.5 eV of the Fermi level the density of states, per eV and atom and averaged over about 0.1 eV, is highest (1.23) at +0.55 eV. It stays above half of that from −0.47 to +0.97 eV. Within 1.5 eV of the Fermi level it is lowest (0.17) at +1.15 eV.", "The rest of the states lies in shells that aren't named, such as most elements' outer s, or in no orbital, as between the atoms. At the Fermi level it is so large that the named shells are a poor description. Most metals' empty p shells aren't projected on, so their neighbours' counts and shares take in part of that weight.", "The remaining notes are on the crystal's structure and ground state.", "Learned potentials relaxed some other structures of this formula and put them higher, and DFT didn't calculate them, so one may still be lower."]}, "run_times": {"this_property": ["Our DFT code, r²SCAN single point with density of states, 2 runs (16 atoms, 5×5×5 k-mesh, 9×9×9 k-mesh for the density of states): 32 to 36 s each on 16 vCPUs (AMD EPYC).", "Of these, the runs added for the analysis of the shells (methods run: r²SCAN) used 9.6 vCPU-minutes.", "Of these, the runs added for the analysis of the Fermi level (methods run: r²SCAN) used 8.5 vCPU-minutes.", "A calculation may also rest on runs that weren't added for it."]}}